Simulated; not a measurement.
{"formula": "WCl4", "space_group": "C2/m", "property": "formation and cohesive energy", "units": {"formation energy": "eV per atom", "cohesive energy": "eV per atom"}, "notes": ["These energies are for 0 K, without zero-point motion, and without spin–orbit coupling unless their method names it.", "The starting structure is a calculated one from the Materials Project, with 10 atoms in the primitive cell.", "The ground states with a U are in r²SCAN+U+rVV10 (U = 3 eV on W) and PBE+U (U = 6.2 eV on W).", "Each ground state has the lowest of a few collinear magnetic orders, which needn't be the real crystal's.", "A method without structure_from relaxed the crystal itself. Its time sums all of its runs on this crystal, with any search of magnetic orders. A method with structure_from starts from that ground state, whose runs its time leaves out, and so does one with relaxed_again_from, which then relaxes the crystal by its own method. Runs on elements and free atoms, which many crystals share, are mostly left out too. Machines differ, so like runs' times can differ severalfold. K-points are counted before symmetry."], "caution": "Some of these results are doubtful; see the notes after them.", "calculated": {"learned potentials": [{"method": "MACE-MPA-0 (a learned potential that was trained on PBE), at its own relaxed structure and not DFT's", "program": "UPET 0.3.1; MACE 0.3.16; ASE 3.30", "qualified_as": {"formation energy": "in space group Immm"}, "values": {"formation energy": -0.83}, "vCPU_hours": 0.79, "longest_run": "The learned potentials MACE-MPA-0, PET-MAD, PET-OMat and PET-OMATPES, relaxation in each (20 atoms): 76 s on 4 vCPUs (AMD EPYC)", "time_is_shared_with": ["PET-OMATPES", "PET-OMat"]}, {"method": "PET-OMat (a learned potential that was trained on PBE), at its own relaxed structure and not DFT's", "program": "UPET 0.3.1; MACE 0.3.16; ASE 3.30", "qualified_as": {"formation energy": "in space group P-1"}, "values": {"formation energy": -0.838}, "vCPU_hours": 0.79, "longest_run": "The learned potentials MACE-MPA-0, PET-MAD, PET-OMat and PET-OMATPES, relaxation in each (20 atoms): 76 s on 4 vCPUs (AMD EPYC)", "time_is_shared_with": ["PET-OMATPES", "MACE-MPA-0"]}, {"method": "PET-OMATPES (a learned potential that was trained on r²SCAN), at its own relaxed structure and not DFT's", "program": "UPET 0.3.1; MACE 0.3.16; ASE 3.30", "values": {"formation energy": -1.051}, "vCPU_hours": 0.79, "longest_run": "The learned potentials MACE-MPA-0, PET-MAD, PET-OMat and PET-OMATPES, relaxation in each (20 atoms): 76 s on 4 vCPUs (AMD EPYC)", "time_is_shared_with": ["PET-OMat", "MACE-MPA-0"]}], "the local density approximation": [{"method": "LDA", "program": "our DFT code", "notes": ["Its PAW files were made for PBE, and in tests two programs' LDA formation energies typically differed by 0.01 eV per atom, and by 0.02 in oxides."], "values": {"formation energy": -1.11}, "magnetic_order": "none", "vCPU_hours": 0.36, "longest_run": "Our DFT code, LDA single point (20 atoms, 48 k-points, spin-polarised, light settings): 18 s on 4 vCPUs (AMD EPYC)"}], "GGAs": [{"method": "BLYP", "program": "our DFT code", "caution": "Some of these results are doubtful; see the notes after them.", "values": {"formation energy": -0.92}, "magnetic_order": "none", "vCPU_hours": 0.68, "longest_run": "Our DFT code, BLYP relaxation (10 atoms, 100 k-points, 29 steps): 1.8 min on 16 vCPUs (Intel Xeon)"}, {"method": "PBE", "program": "VASP 6.6.1", "values": {"formation energy": -0.882}, "magnetic_order": "none"}, {"method": "PBE", "program": "our DFT code", "values": {"formation energy": -0.892}, "magnetic_order": "none", "vCPU_hours": 0.21, "longest_run": "Our DFT code, PBE relaxation (10 atoms, 100 k-points, 10 steps): 17 s on 16 vCPUs (AMD EPYC)"}, {"method": "PBEsol", "program": "our DFT code", "values": {"formation energy": -0.936}, "magnetic_order": "none", "vCPU_hours": 0.22, "longest_run": "Our DFT code, PBEsol relaxation (10 atoms, 100 k-points, 12 steps): 17 s on 16 vCPUs (AMD EPYC)"}, {"method": "PBEsol", "program": "VASP 6.6.1", "values": {"formation energy": -0.926}, "magnetic_order": "none"}, {"method": "revPBE", "program": "our DFT code", "caution": "Some of these results are doubtful; see the notes after them.", "values": {"formation energy": -0.806}, "magnetic_order": "none", "vCPU_hours": 0.29, "longest_run": "Our DFT code, revPBE relaxation (10 atoms, 100 k-points, 15 steps): 23 s on 16 vCPUs (AMD EPYC)"}, {"method": "RPBE", "program": "our DFT code", "caution": "Some of these results are doubtful; see the notes after them.", "values": {"formation energy": -0.813}, "magnetic_order": "none", "vCPU_hours": 0.33, "longest_run": "Our DFT code, RPBE relaxation (10 atoms, 100 k-points, 13 steps): 39 s on 16 vCPUs (AMD EPYC)"}], "GGAs with dispersion forces": [{"method": "BEEF-vdW", "program": "VASP 6.6.1", "values": {"formation energy": -0.951}, "magnetic_order": "none"}, {"method": "optB86b-vdW", "program": "VASP 6.6.1", "values": {"formation energy": -1.062}, "magnetic_order": "none"}, {"method": "optB88-vdW", "program": "VASP 6.6.1", "values": {"formation energy": -1.101}, "magnetic_order": "none"}, {"method": "PBE+D3", "program": "our DFT code", "values": {"formation energy": -0.961}, "magnetic_order": "none", "vCPU_hours": 0.36, "longest_run": "Our DFT code, PBE+D3 relaxation (10 atoms, 100 k-points, 8 steps): 15 s on 16 vCPUs (AMD EPYC)"}, {"method": "rev-vdW-DF2", "program": "VASP 6.6.1", "values": {"formation energy": -1.024}, "magnetic_order": "none"}, {"method": "revPBE+D3", "program": "our DFT code", "values": {"formation energy": -0.932}, "magnetic_order": "none", "vCPU_hours": 0.38, "longest_run": "Our DFT code, revPBE+D3 relaxation (10 atoms, 100 k-points, 8 steps): 15 s on 16 vCPUs (AMD EPYC)"}, {"method": "rVV10", "program": "VASP 6.6.1", "values": {"formation energy": -1.048}, "magnetic_order": "none"}, {"method": "vdW-DF-cx", "program": "VASP 6.6.1", "values": {"formation energy": -1.014}, "magnetic_order": "none"}, {"method": "vdW-DF2", "program": "VASP 6.6.1", "values": {"formation energy": -1.101}, "magnetic_order": "none"}, {"method": "vdW-DF3-opt2", "program": "VASP 6.6.1", "values": {"formation energy": -1.057}, "magnetic_order": "none"}, {"method": "BEEF-vdW, with its ensemble's spread", "program": "VASP 6.6.1", "relaxed_again_from": "r²SCAN+U+rVV10", "uncertainty_of_the_calculation": {"formation energy": 0.19}, "values": {"formation energy": -0.951}, "notes_on_the_results": {"notes": ["Its relaxed structure has space group P-1."]}}], "meta-GGAs": [{"method": "LAK", "program": "VASP 6.6.1", "values": {"formation energy": -1.133}, "magnetic_order": "antiferromagnetic"}, {"method": "MS2", "program": "VASP 6.6.1", "values": {"formation energy": -0.873}, "magnetic_order": "none"}, {"method": "revTPSS", "program": "VASP 6.6.1", "notes": ["In our tests this functional took one or more elements, which it isn't run on, to energies that seem too low by over 0.1 eV per atom. A compound could do the same."], "caution": "Some of these results are doubtful; see the notes after them.", "values": {"formation energy": -0.828}, "magnetic_order": "none"}, {"method": "r²SCAN", "program": "our DFT code", "values": {"formation energy": -1.049, "cohesive energy": 3.68}, "magnetic_order": "none", "vCPU_hours": 0.38, "longest_run": "Our DFT code, r²SCAN relaxation (10 atoms, 100 k-points, 11 steps): 35 s on 16 vCPUs (AMD EPYC)"}, {"method": "r²SCAN", "program": "VASP 6.6.1", "values": {"formation energy": -1.042, "cohesive energy": 3.66}, "magnetic_order": "none"}, {"method": "r²SCAN", "program": "ABINIT 10.8.3", "values": {"formation energy": -1.037}, "magnetic_order": "none"}, {"method": "r²SCAN+D3", "program": "our DFT code", "values": {"formation energy": -1.093}, "magnetic_order": "none", "vCPU_hours": 0.27, "longest_run": "Our DFT code, r²SCAN+D3 relaxation (10 atoms, 100 k-points, 7 steps): 24 s on 16 vCPUs (Intel Xeon)"}, {"method": "r²SCAN+D4", "program": "our DFT code", "values": {"formation energy": -1.1}, "magnetic_order": "none", "vCPU_hours": 0.25, "longest_run": "Our DFT code, r²SCAN+D4 single point (10 atoms, 6×6×6 k-mesh): 20 s on 4 vCPUs (AMD EPYC)"}, {"method": "r²SCAN+rVV10", "program": "our DFT code", "values": {"formation energy": -1.113, "cohesive energy": 3.84}, "magnetic_order": "none", "vCPU_hours": 0.42, "longest_run": "Our DFT code, r²SCAN+rVV10 relaxation (10 atoms, 100 k-points, 8 steps): 33 s on 16 vCPUs (AMD EPYC)"}, {"method": "r²SCAN-L", "program": "VASP 6.6.1", "notes": ["In our tests this functional took one or more elements, which it isn't run on, to energies that seem too low by over 0.1 eV per atom. A compound could do the same."], "values": {"formation energy": -1.033}, "magnetic_order": "none"}, {"method": "SCAN", "program": "VASP 6.6.1", "values": {"formation energy": -1.01}, "magnetic_order": "none"}, {"method": "r²SCAN+rVV10, corrected for spin–orbit coupling", "program": "our DFT code", "structure_from": "r²SCAN+rVV10", "spin_orbit_shift_from": {"formation energy": "r²SCAN+rVV10+SOC in our DFT code", "cohesive energy": "r²SCAN+rVV10+SOC in our DFT code"}, "values": {"formation energy": -1.105, "cohesive energy": 3.73}, "vCPU_hours": 0.04, "longest_run": "Our DFT code, r²SCAN+rVV10+SOC single point with band energies (10 atoms, 60 k-points, bands at 11 k-points): 9 s on 16 vCPUs (AMD EPYC)"}, {"method": "r²SCAN, corrected for spin–orbit coupling", "program": "our DFT code", "structure_from": "r²SCAN", "spin_orbit_shift_from": {"formation energy": "r²SCAN+SOC in our DFT code", "cohesive energy": "r²SCAN+SOC in our DFT code"}, "values": {"formation energy": -1.041, "cohesive energy": 3.57}, "vCPU_hours": 0.036, "longest_run": "Our DFT code, r²SCAN+SOC single point with band energies (10 atoms, 45 k-points, bands at 12 k-points): 8 s on 16 vCPUs (AMD EPYC)"}], "functionals with a Hubbard U": [{"method": "PBE+U", "program": "our DFT code", "is_fitted_to_such_measurements": true, "notes": ["The reference energies of O₂, F₂, Cl₂ and each metal with a U, and most values of U, were fitted to measured formation enthalpies, which may have included this crystal's."], "caution": "Some of these results are doubtful; see the notes after them.", "values": {"formation energy": -1.13}, "magnetic_order": "ferromagnetic, undecided", "vCPU_hours": 2.8, "longest_run": "Our DFT code, PBE+U relaxation (10 atoms, 100 k-points, spin-polarised, 14 steps): 98 s on 16 vCPUs (Intel Xeon)", "notes_on_the_results": {"notes": ["Its relaxed structure has space group Cmmm."]}}, {"method": "r²SCAN+U+rVV10", "program": "our DFT code", "is_fitted_to_such_measurements": true, "notes": ["The formation energy isn't corrected for the coupling, since this method fits the reference for elemental W to measurements.", "The reference energies of O₂, F₂, Cl₂ and each metal with a U, and most values of U, were fitted to measured formation enthalpies, which may have included this crystal's."], "values": {"formation energy": -0.977}, "magnetic_order": "antiferromagnetic", "vCPU_hours": 8.7, "longest_run": "Our DFT code, r²SCAN+U+rVV10 search for the lowest filling of the orbitals (20 atoms, 8 k-points, spin-polarised, light settings): 5.8 min on 4 vCPUs (AMD EPYC)", "notes_on_the_results": {"notes": ["Its relaxed structure has space group P-1."]}}], "hybrid functionals": [{"method": "B3LYP", "program": "our DFT code", "caution": "Some of these results are doubtful; see the notes after them.", "values": {"formation energy": -0.945}, "magnetic_order": "none", "vCPU_hours": 4.9, "longest_run": "Our DFT code, B3LYP relaxation (10 atoms, 45 k-points, 21 steps): 8.6 min on 16 vCPUs (AMD EPYC)"}, {"method": "HSE06", "program": "our DFT code", "values": {"formation energy": -0.902}, "magnetic_order": "none", "vCPU_hours": 2.7, "longest_run": "Our DFT code, HSE06 single point (10 atoms, 45 k-points): 2.4 min on 16 vCPUs (AMD EPYC)"}, {"method": "HSE06+D3", "program": "our DFT code", "values": {"formation energy": -0.938}, "magnetic_order": "none", "vCPU_hours": 2.5, "longest_run": "Our DFT code, HSE06+D3 single point (10 atoms, 45 k-points, spin-polarised): 3.0 min on 16 vCPUs (AMD EPYC)"}, {"method": "HSEsol", "program": "our DFT code", "values": {"formation energy": -0.942}, "magnetic_order": "none", "vCPU_hours": 8.2, "longest_run": "Our DFT code, HSEsol relaxation (10 atoms, 45 k-points, 14 steps): 13 min on 16 vCPUs (AMD EPYC)"}, {"method": "PBE0", "program": "our DFT code", "values": {"formation energy": -0.902}, "magnetic_order": "none", "vCPU_hours": 3.1, "longest_run": "Our DFT code, PBE0 single point (10 atoms, 45 k-points, spin-polarised): 2.6 min on 16 vCPUs (AMD EPYC)"}, {"method": "r²SCAN0", "program": "our DFT code", "values": {"formation energy": -1.009}, "magnetic_order": "none", "vCPU_hours": 3.0, "longest_run": "Our DFT code, r²SCAN0 single point (10 atoms, 45 k-points, spin-polarised): 3.5 min on 16 vCPUs (AMD EPYC)"}, {"method": "r²SCANh", "program": "our DFT code", "values": {"formation energy": -1.032}, "magnetic_order": "none", "vCPU_hours": 3.1, "longest_run": "Our DFT code, r²SCANh single point (10 atoms, 45 k-points, spin-polarised): 3.5 min on 16 vCPUs (Intel Xeon)"}, {"method": "HSE06, corrected for spin–orbit coupling", "program": "our DFT code", "structure_from": "HSE06", "spin_orbit_shift_from": {"formation energy": "r²SCAN+SOC in our DFT code"}, "values": {"formation energy": -0.893}, "vCPU_hours": 0.74, "longest_run": "Our DFT code, HSE06+SOC single point with band energies (10 atoms, 16 k-points, bands at 3 k-points): 2.5 min on 16 vCPUs (AMD EPYC)"}], "the RPA": [{"method": "RPA", "program": "VASP 6.6.1", "structure_from": "r²SCAN+rVV10", "uncertainty_of_the_calculation": {"formation energy": 0.03, "cohesive energy": 0.05}, "notes": ["The RPA's orbitals, r²SCAN's and not PBEsol's, were chosen here partly because they matched measured energies and volumes slightly better, in tests that may have included this crystal."], "values": {"formation energy": -0.93, "cohesive energy": 3.55}}]}, "without_a_value": [{"methods": ["AM05 in VASP"], "why": "It ran, and gave no value of this that we count. Its report says: Elemental Cl couldn't be calculated in AM05, so there is no formation energy."}, {"methods": ["OFR2 in VASP"], "why": "Our set-up doesn't run it."}, {"methods": ["AFQMC on cohesion"], "why": "Our set-up doesn't run it: The RPA that corrects AFQMC could outlast the 20 hours that a run is given here. That limit goes by the cell's volume and electrons, the number of its symmetry operations, and an estimate of its k-mesh, which changes in steps, so that a slightly larger cell can be within it. It is reached sooner with the d shell of W."}, {"methods": ["diffusion Monte Carlo on cohesion, using Quantum ESPRESSO 7.5 only for DFT steps"], "why": "It gave no result. The calculation failed on WCl₄ in C2/m. It has almost no gap in LDA, whose orbitals this tool takes, and the tool is set up only for a clear one."}], "notes_on_the_results": {"notes_on_several_methods": [{"methods": ["BLYP", "PBE in VASP 6.6.1", "B3LYP", "PBE0"], "note": "Its relaxed structure has space group Immm, to within 0.1 Å."}, {"methods": ["BLYP", "revPBE", "RPBE", "revTPSS", "PBE+U", "B3LYP"], "note": "Its layers, chains or molecules are all but unbound in this functional, so its volume probably depends on where the relaxation stopped."}, {"methods": ["PBE in our DFT code", "revPBE", "RPBE", "revTPSS", "HSE06", "HSE06, corrected for spin–orbit coupling"], "note": "Its relaxed structure has space group Immm."}]}}